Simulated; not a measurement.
{"defect": "N in place of Si", "place": "8.9 Å into the Si from interface 1, Si(001) under SiO₂", "stack": "SiO₂ on Si(001)", "series": ["N on the Si site of Si in a stack of SiO₂ on Si(001), by its depth at interface 2, Si(001) under SiO₂"], "model": "The clean cell has 258 atoms and is 12.2 × 12.2 Å in the plane. It repeats 18 Å of Si and 12 Å of amorphous SiO₂, with no vacuum. In the plane the Si has r²SCAN's lattice constant (a = 5.444 Å). The film is one small, fully bonded network of about 2.3 g/cm³, which stands in for the glass. The channel's atoms with one, two and three bonds to O number 2, 6 and 2 at interface 1, and 4, 5 and 2 at interface 2. The cell is one of 48 networks that were annealed by switching bonds under a model of springs, with six H atoms on chosen sorts of site. The learned potential PET-MAD relaxed the lowest, and r²SCAN chose among eight for a low energy, a clean gap, a small field in the channel and a usual density. The cell was aged until 47 anneals and pushes with PET-MAD proposed nothing that r²SCAN put 0.01 eV lower. r²SCAN then relaxed its atoms and its period. A real interface has many local structures, and this is only one.", "method": "Plane-wave PAW DFT in our DFT code, with waves that fade out about a cutoff of 510 eV and end at 561, the one k-point (¼, ¼, ¼) and 0.01 eV of Gaussian smearing. The meta-GGA r²SCAN and the screened hybrid HSE06 each relaxed all the atoms, at a fixed lattice. The learned potential PET-MAD, which knows no charge, relaxed 46 starts near this site and proposed 12 forms. Rough neutral single points, and then the relaxed states' orbitals, suggested which charges could be stable with the Fermi level between about -0.2 and 1.4 eV on HSE06's scale below. No charge past ±4 was tried, nor past ±2 in a cell that differs from the clean one only by an O atom or an added H. r²SCAN relaxed the likeliest forms, and some that were built by rule, with the charge +1, 0 or −1. In each charge that it held, it also relaxed any new form among the lowest two that another learned potential found from those forms and 32 or more distortions. That search had two rounds, whose starts and forms are counted together, repeats included. The second had more and other distortions, and handed up to twice as many forms to r²SCAN. HSE06 relaxed the lowest of them and further starts, with the charge +1, 0 or −1. Each charge's lowest state was then solved again, in every functional, with a free spin and a search for lower electronic states. A charge counts only if it stays at the defect. Its periodic images are removed by this study's own solution of Komsa and Pasquarello's model, with a Gaussian charge and a fitted dipole between layers of calculated permittivity, lined up at the far atoms. As a check, HSE06 relaxed each state again in a cell of twice the area, without that search. A layer's band edges are calculated apart, in the same functional on a k-mesh, and lined up by the potential at its inner atoms. They are the bulk material's, and lack a thin layer's confinement, though a monolayer's are those of the lone sheet. A crystal's have r²SCAN's shift from spin–orbit coupling, which nothing else has, and a glass's lie in the tails of its bands. No energy has vibrations or temperature.", "known_errors": "Against 10 measured levels of dangling bonds at Si and SiC under SiO₂, HSE06 was 0.58 eV off on average (28% of the gap). That failed our check, as it did no better between like cases than predicting no change. On Si its +1/0 levels were on average 0.31 eV too low (28%), and its 0/−1 levels 0.13 eV too high (12%). On SiC those of a C adatom over a second-layer C, which may not be the measured centre, were 2.01 eV too high (62%). Against 46 measured levels of main-group defects in bulk crystals, placed in the middle of such stacks' channels, HSE06 gave a value for 43, and was 0.13 eV off on average (7% of the gap). That missed our marks, but beat predicting no change between like cases. Against 24 measured levels of transition metals placed likewise, HSE06 was 0.18 eV off on average (13% of the gap). That passed our check. Against 9 measured levels in insulators, which are less surely assigned, HSE06 gave a value for 7, and was 0.54 eV off on average (8% of the insulator's calculated gap), mostly too low. That missed our marks, but beat predicting no change between like cases. Against 36 measured valence offsets at insulators, HSE06 was 0.73 eV off on average (36% of their size), mostly too low. That missed our marks, but beat predicting no change between like cases. HSE06's isotropic hyperfine couplings were a median of 22% from 9 measured ones. That missed our marks, but beat predicting no change between like cases. This stack's HSE06 barrier for holes from Si into amorphous SiO₂, as a mean over its interfaces, is 0.74 eV (17%) under the median of 4 laboratories' measurements. This stack's HSE06 barrier for electrons from the valence edge of Si into amorphous SiO₂, as a mean over its interfaces, is 0.49 eV (12%) under the median of 2 laboratories' measurements. A 4×4 k-mesh moved r²SCAN's formation energies of seven defects by up to 0.03 eV (about 1%) in a stack on Si that is 12 Å wide, and a Si vacancy's by 0.18 eV (about 5%) in one of 11 Å. The search for forms had one round unless the method says two, and it can miss a lower one, above all in a glass. After one round, a harder search put some charge over 0.1 eV lower in r²SCAN in 18 of 70 random defects, by 0.55 eV on average (19% of those formation energies) and up to 1.3. After two, a third round did so in 8 of 50 others, by 0.47 eV on average (23% of those formation energies) and up to 1.0. A state with fewer than two unpaired electrons had our DFT code's light search for lower electronic states, and its standard one lowered none of 180 such states. In 139 defects, VASP's r²SCAN levels on the same structures differed by 0.02 eV on average (0.8% of the first layer's HSE06 gap).", "conventions": "Edges, levels and orbitals count from each functional's own valence edge of Si, where that layer comes nearest to the defect. A formation energy has the Fermi level there, and exchanges atoms with N₂ molecules and Si. A solid element has its r²SCAN structure, a dense k-mesh, and no spin unless it's Cr, Mn, Fe, Co or Ni. Atoms keep their numbers in the clean stack. The near atoms' places count from the defect's centre, with z across the layers. Each is at its periodic image nearest that, so a bond may cross the cell's edge. An IAO charge is an atom's charge in our DFT code's intrinsic atomic orbitals. A distortion includes any shift of whole layers against each other, which so small a cell can exaggerate.", "the_site_in_the_clean_stack_in_HSE06": {"atoms": [{"atom": "Si64", "bonds_angstrom": ["Si 2.347", "Si 2.351", "Si 2.355", "Si 2.355"], "bond_angles_degrees": [108.9, 109.2, 109.3, 109.4, 109.4, 110.6], "iao_charge": 0.0}]}, "band_edges_eV": {"HSE06": {"Si": {"valence": 0.0, "conduction": 1.13}, "amorphous SiO₂": {"valence": -3.62, "conduction": 3.85}}, "HISS": {"Si": {"valence": 0.0, "conduction": 1.41}, "amorphous SiO₂": {"valence": -4.12, "conduction": 4.42}}, "TASK": {"Si": {"valence": 0.0, "conduction": 1.0}, "amorphous SiO₂": {"valence": -3.42, "conduction": 5.08}}, "r²SCAN": {"Si": {"valence": 0.0, "conduction": 0.76}, "amorphous SiO₂": {"valence": -3.04, "conduction": 3.33}}, "G₀W₀ from HSE06, in the bulk crystal, on HSE06's scale, with no like correction to the defect's levels": {"known_error": "G₀W₀'s edges aren't shown to be better than the hybrids'. It has no vertex terms or vibrations, its gap of Si is 1.41 eV, or 26% over the 1.12 measured at room temperature, and a start from r²SCAN made seven crystals' gaps 6 to 15% narrower.", "Si": {"valence": -0.55, "conduction": 0.86}}}, "lowest held charges as the Fermi level rises through the gap of Si": {"HSE06": ["+1", "0", "−1"], "HISS": ["+1", "0", "−1"], "TASK": ["+1", "0", "−1"], "r²SCAN": ["+1", "0", "−1"]}, "charge_transition_levels": [{"charges": "+1/0", "eV": {"HSE06": 0.44, "HISS": 0.52, "TASK": 0.07, "r²SCAN": 0.13}, "against Si": {"in the gap": ["HSE06", "HISS", "TASK", "r²SCAN"]}, "in_HSE06": {"both_charges_can_be_the_lowest": true, "mass_weighted_distortion_angstrom_root_u": 5.4, "note": "The two charges differ in their bonds, so the distortion and any relaxation energy include that rebonding, which may have a barrier.", "from the edges of Si, eV": {"over_valence": 0.44, "under_conduction": 0.69}, "from the edges of amorphous SiO₂, eV": {"over_valence": 4.06, "under_conduction": 3.41}, "at the fixed atoms of charge +1": {"vertical_level_eV": 0.75, "relaxation_energy_eV": 0.32}, "at the fixed atoms of charge 0": {"vertical_level_eV": -0.03, "relaxation_energy_eV": 0.47}, "eV in a cell of twice the area": 0.44}}, {"charges": "0/−1", "eV": {"HSE06": 0.92, "HISS": 1.24, "TASK": 0.78, "r²SCAN": 0.69}, "against Si": {"in the gap": ["HSE06", "HISS", "TASK", "r²SCAN"]}, "in_HSE06": {"both_charges_can_be_the_lowest": true, "mass_weighted_distortion_angstrom_root_u": 2.2, "from the edges of Si, eV": {"over_valence": 0.92, "under_conduction": 0.21}, "from the edges of amorphous SiO₂, eV": {"over_valence": 4.54, "under_conduction": 2.93}, "at the fixed atoms of charge 0": {"vertical_level_eV": 1.13, "relaxation_energy_eV": 0.21}, "at the fixed atoms of charge −1": {"vertical_level_eV": 0.62, "relaxation_energy_eV": 0.3}, "eV in a cell of twice the area": 0.92}}], "U = E(q+1) + E(q−1) − 2E(q), in eV, by q": {"0": {"HSE06": 0.48, "HISS": 0.72, "TASK": 0.71, "r²SCAN": 0.57}}, "charge_states": [{"charge": "+1", "formation_energy_eV": {"HSE06": 1.15, "HISS": 1.16, "r²SCAN": 1.22}, "in_HSE06": {"net_spin_moment_mu_B": 0, "atoms": [{"atom": "N259", "bonds_angstrom": {"Si55": 1.995, "Si74": 2.006, "Si73": 2.01, "Si53": 2.012}, "bond_angles_degrees": [108.9, 109.3, 109.3, 109.6, 109.6, 110.2], "iao_charge": -0.79}], "new_bonds_angstrom": {"Si53–N259": 2.01, "Si55–N259": 1.99, "Si73–N259": 2.01, "Si74–N259": 2.01}, "largest_move_of_a_host_atom_angstrom": {"within 5 Å": 0.35, "beyond": 0.12}, "localised_orbitals": [{"eV": 0.7, "spin": "both", "filling": 0.0, "share_on_the_near_atoms": 0.63, "largest_shares": {"N259": 0.09, "Si53": 0.08, "Si73": 0.08, "Si74": 0.08}}], "included_correction_for_periodic_images_eV": 0.07, "near_atoms_angstrom": {"N259": [-0.45, -0.16, -0.34], "Si74": [-0.96, 1.39, 0.82], "Si55": [1.1, 0.35, -1.49], "Si73": [0.07, -1.72, 0.81], "Si53": [-2.0, -0.69, -1.51], "Si84": [1.93, -1.33, 2.27], "Si66": [3.08, 1.02, -0.3], "Si85": [0.75, 2.18, 2.34], "Si81": [-2.79, 0.97, 2.3], "Si44": [1.84, -1.39, -2.97], "Si45": [0.73, 2.24, -2.95], "Si62": [-1.64, 3.38, -0.37], "Si83": [-1.66, -2.5, 2.3], "Si63": [0.75, -3.73, -0.36], "Si75": [2.57, 2.89, 1.04], "Si95": [1.4, 0.41, 3.75], "Si78": [3.83, -0.76, 1.02]}}, "change of HSE06's formation energy in a cell of twice the area, eV": 0.0, "higher_forms_without_the_electronic_search": {"r²SCAN": [{"eV_higher": 1.03, "net_spin_moment_mu_B": 0, "new_bonds_angstrom": {"Si53–Si55": 2.46, "Si55–N259": 1.8, "Si73–N259": 1.82, "Si74–N259": 1.81}, "broken_bonds_angstrom": {"Si55–Si66": 3.78}}, {"eV_higher": 1.08, "net_spin_moment_mu_B": 0, "new_bonds_angstrom": {"Si53–Si73": 2.46, "Si53–N259": 1.8, "Si55–N259": 1.81, "Si74–N259": 1.82}, "broken_bonds_angstrom": {"Si41–Si53": 3.68}}]}}, {"charge": "0", "formation_energy_eV": {"HSE06": 1.59, "HISS": 1.67, "r²SCAN": 1.35}, "in_HSE06": {"net_spin_moment_mu_B": 1, "atoms": [{"atom": "N259", "bonds_angstrom": {"Si55": 1.829, "Si74": 1.83, "Si73": 1.838}, "bond_angles_degrees": [117.7, 118.5, 118.7], "iao_charge": -0.96}, {"atom": "Si53", "bonds_angstrom": {"Si70": 2.321, "Si41": 2.326, "Si43": 2.33}, "bond_angles_degrees": [111.5, 112.6, 114.9], "iao_charge": -0.03, "iao_charge_in_the_clean_stack": 0.0}], "new_bonds_angstrom": {"Si55–N259": 1.83, "Si73–N259": 1.84, "Si74–N259": 1.83}, "largest_move_of_a_host_atom_angstrom": {"within 5 Å": 0.41, "beyond": 0.16}, "hirshfeld_spins": {"Si53": 0.48}, "hyperfine_couplings_MHz": [{"atom": "Si53", "isotope": "Si-29", "isotropic": -236.5, "principal_values": [-365.4, -172.2, -171.8]}, {"atom": "Si32", "isotope": "Si-29", "isotropic": -38.4, "principal_values": [-46.0, -35.3, -34.0]}, {"atom": "N259", "isotope": "N-14", "isotropic": 29.5, "principal_values": [26.9, 26.9, 34.8]}, {"atom": "Si70", "isotope": "Si-29", "isotropic": 10.3, "principal_values": [8.0, 10.5, 12.3]}], "localised_orbitals": [{"eV": 1.16, "spin": "down", "filling": 0.0, "share_on_the_near_atoms": 0.51, "largest_shares": {"Si53": 0.28, "N259": 0.06}}], "included_correction_for_periodic_images_eV": 0.0, "near_atoms_angstrom": {"N259": [0.0, 0.0, 0.0], "Si55": [1.17, 0.38, -1.35], "Si74": [-0.79, 1.39, 0.89], "Si73": [0.18, -1.61, 0.87], "Si53": [-2.41, -0.85, -1.82], "Si66": [3.18, 1.06, -0.29], "Si84": [2.01, -1.34, 2.34], "Si85": [0.81, 2.25, 2.42], "Si81": [-2.71, 0.98, 2.27], "Si44": [1.79, -1.36, -2.91], "Si45": [0.72, 2.2, -2.89], "Si83": [-1.6, -2.45, 2.27], "Si62": [-1.59, 3.33, -0.34], "Si63": [0.72, -3.66, -0.34], "Si75": [2.61, 2.91, 1.06], "Si95": [1.46, 0.43, 3.77], "Si78": [3.87, -0.75, 1.04], "Si41": [-2.94, 1.05, -3.05], "Si70": [-4.12, -1.42, -0.36], "Si43": [-1.67, -2.66, -3.09]}}, "change of HSE06's formation energy in a cell of twice the area, eV": 0.01, "higher_forms_without_the_electronic_search": {"HSE06": [{"eV_higher": 0.27, "net_spin_moment_mu_B": 1, "new_bonds_angstrom": {"Si53–N259": 2.02, "Si55–N259": 1.99, "Si73–N259": 2.01, "Si74–N259": 2.01}}], "r²SCAN": [{"eV_higher": 0.05, "net_spin_moment_mu_B": 1, "new_bonds_angstrom": {"Si53–N259": 1.84, "Si55–N259": 1.84, "Si73–N259": 1.84}}, {"eV_higher": 0.11, "net_spin_moment_mu_B": 1, "new_bonds_angstrom": {"Si53–N259": 1.84, "Si73–N259": 1.84, "Si74–N259": 1.85}}, {"eV_higher": 0.27, "net_spin_moment_mu_B": 1, "new_bonds_angstrom": {"Si53–N259": 2.03, "Si55–N259": 2.0, "Si73–N259": 2.03, "Si74–N259": 2.02}}]}}, {"charge": "−1", "formation_energy_eV": {"HSE06": 2.51, "HISS": 2.91, "r²SCAN": 2.04}, "in_HSE06": {"net_spin_moment_mu_B": 0, "atoms": [{"atom": "N259", "bonds_angstrom": {"Si74": 1.807, "Si55": 1.812, "Si73": 1.819}, "bond_angles_degrees": [118.9, 120.1, 120.7], "iao_charge": -1.0}], "new_bonds_angstrom": {"Si55–N259": 1.81, "Si73–N259": 1.82, "Si74–N259": 1.81}, "largest_move_of_a_host_atom_angstrom": {"within 5 Å": 0.42, "beyond": 0.18}, "localised_orbitals": [{"eV": 0.61, "spin": "both", "filling": 1.0, "share_on_the_near_atoms": 0.53, "largest_shares": {"Si53": 0.36, "N259": 0.08}}], "included_correction_for_periodic_images_eV": 0.05, "near_atoms_angstrom": {"N259": [0.16, 0.06, 0.12], "Si55": [1.19, 0.39, -1.33], "Si73": [0.2, -1.59, 0.87], "Si74": [-0.76, 1.41, 0.91], "Si53": [-2.18, -0.79, -1.67], "Si84": [2.02, -1.34, 2.35], "Si66": [3.2, 1.06, -0.3], "Si85": [0.82, 2.27, 2.43], "Si81": [-2.7, 0.98, 2.25], "Si44": [1.77, -1.35, -2.9], "Si83": [-1.6, -2.44, 2.25], "Si45": [0.71, 2.19, -2.89], "Si62": [-1.58, 3.33, -0.34], "Si63": [0.7, -3.65, -0.35], "Si75": [2.62, 2.91, 1.06], "Si95": [1.47, 0.43, 3.77], "Si78": [3.87, -0.75, 1.04]}}, "change of HSE06's formation energy in a cell of twice the area, eV": 0.01, "higher_forms_without_the_electronic_search": {"r²SCAN": [{"eV_higher": 0.04, "net_spin_moment_mu_B": 0, "new_bonds_angstrom": {"Si53–N259": 1.82, "Si55–N259": 1.83, "Si73–N259": 1.82}}, {"eV_higher": 0.12, "net_spin_moment_mu_B": 0, "new_bonds_angstrom": {"Si53–N259": 1.82, "Si73–N259": 1.82, "Si74–N259": 1.83}}, {"eV_higher": 0.41, "net_spin_moment_mu_B": 0, "new_bonds_angstrom": {"Si53–N259": 2.03, "Si55–N259": 2.0, "Si73–N259": 2.03, "Si74–N259": 2.02}}]}}], "agreement_of_the_functionals": {"formation_energies_of_one_sign": "3 of 3"}, "run_times": ["r²SCAN relaxation in our DFT code (258 atoms): 66 s on 16 vCPUs (AMD EPYC).", "search of the defect's forms with the learned potential PET-MAD, 2 runs (258 atoms): 267 to 394 s each on 16 vCPUs (AMD EPYC).", "r²SCAN single point with a search for lower states in our DFT code (258 atoms): 119 s on 16 vCPUs (AMD EPYC).", "r²SCAN rough single points on the proposed forms in our DFT code, 4 runs (258 atoms): 64 to 148 s each on 16 vCPUs (AMD EPYC 9755, Intel Xeon 6975P-C).", "r²SCAN relaxation in our DFT code, 22 runs (258 atoms): 11 to 18 s each on one H100.", "relaxations with a learned potential, and not DFT, 6 runs (258 atoms): 4 to 21 s each on one shared H100.", "r²SCAN single point with a search for lower states in our DFT code, 3 runs (258 atoms): 12 to 13 s each on one H100.", "HSE06 relaxation in our DFT code, 9 runs (258 to 516 atoms): 14 to 70 s each on one H100.", "HSE06 single point with a search for lower states in our DFT code (258 atoms): 34 s on one H200.", "HSE06 single point with a search for lower states in our DFT code, 7 runs (258 atoms): 34 to 38 s each on one H100.", "HISS single point with a search for lower states in our DFT code, 3 runs (258 atoms): 50 s each on one H100.", "HISS single point with a search for lower states in our DFT code (258 atoms): 60 s on one H200.", "TASK single point with a search for lower states in our DFT code, 3 runs (258 atoms): 12 to 14 s each on one H100.", "TASK single point with a search for lower states in our DFT code (258 atoms): 103 s on 16 vCPUs (AMD EPYC).", "HSE06 relaxation in our DFT code (516 atoms): 35 s on one H200."]}